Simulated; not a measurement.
{"property": "XPS core-level shifts at a defect", "host": "4H-SiC", "formula": "SiC", "space_group": "P6_3mc", "defect": "an interstitial F", "symbol": "F_i(+1)", "charge": 1, "series": ["Core-level shifts of F in 4H-SiC", "Core-level shifts of the host's atoms around an interstitial guest in 4H-SiC"], "method": "Every value is calculated by DFT, and not measured, in the plane-wave PAW program VASP 6.6.1. The cell has 160 sites, on a lattice from r²SCAN in our DFT code, with one mean-value k-point, a cutoff of 410 eV and the PAW files C, F and Si_GW. The start is the lowest state of this charge in an earlier search of many sites, shapes and spins, in r²SCAN and HSE06. Its relaxation is in the meta-GGA r²SCAN, as a closed shell. That state's bonds, charges and core levels are used to choose at most three atoms, within 5.5 Å of the defect. On that structure, r²SCAN, the screened hybrid HSE06 and the GGA PBEsol give each one's binding energy as the difference of two total energies (ΔSCF), without and with a whole core hole. Its electron leaves the cell, the valence electrons relax, and the atoms and the other core electrons are held. The hole has no spin, and there is no spin–orbit coupling. Such an energy holds a constant of the PAW file, so only its shift is given, from a reference in the same supercell. Our own code aligns each cell with the perfect one by its far atoms' core levels, and takes out the potential of a charged defect's images, as Kumagai and Oba's point charges (Phys. Rev. B 89, 195205) in the crystal's calculated static permittivity. Bader charges are from critic2, with the smooth valence density summed in the whole density's basins, so they can differ from all-electron ones. The warm-ups start from neutral atoms' density, which in a charged cell draws a harmless warning from VASP's mixer (BRMIX).", "definitions": "A positive shift is to a higher binding energy. It's that between two peaks of one sample, with one Fermi level, in the limit of few defects. A defect that moves the Fermi level also moves all the peaks together, which isn't counted. A charged defect's own potential is counted, with no screening by free carriers or by a nearby defect of the other sign. The initial-state part is from the Kohn–Sham core level in the ground state, and the screening part is the rest, which is negative where the electrons screen the hole better than at the reference. The final state is the one that an SCF with a closed shell reached, and there are no satellites, widths or intensities. Few atoms lie beside a dilute defect, so a shift doesn't show that its peak could be seen. A small v is a vacancy.", "lab_check": "This method missed its lab check, whose mark was a mean miss of 25%. On 36 shifts of a host's atom with one or two known bonds changed, r²SCAN's mean miss was 0.63 eV, or 56% of the measured shifts' mean size (59% in HSE06 and 52% in PBEsol). Of the 34 that were measured at 0.3 eV or more, it gave 33 the right sign and 1 almost no shift, but it gave the smaller shift of Si–H in silicon the wrong sign. All are lines of O, C, Si, Ge or As, so no metal's line was checked, and none was measured at a lone defect in a bulk crystal. They are of the same bond at a surface, at an interface or in a film, where its strain, screening and charge differ. Our shift was too large in 13 of the 14 where our defect was charged (mostly O–H), and too small in 15 of the 22 where it was neutral. On 6 shifts between two forms of a guest, mostly in heavily doped or implanted samples, r²SCAN's mean miss was 2.55 eV (89%), with every sign right. Most of that miss is from two shifts in SiO₂ between forms of opposite charge, which it made about 2.5 times too large.", "known_error": "In our tests in r²SCAN, a cell about twice as large moved 35 shifts at 16 charged defects by a mean 0.02 eV (1.5% of their mean size) and at most 0.08, and 12 shifts at 6 neutral ones by a mean 0.04 eV (6%) and at most 0.15, at a deep defect in silicon. A cutoff of 600 eV with harder PAW files for the light elements moved 20 shifts by a mean 0.01 eV (0.7%). Like atoms' core levels in the perfect cells differ by up to 0.04 eV, and mostly by under 0.01, so a shift of under 0.1 eV means little. Searching 61 defects again, with three times the random moves, found a lower state at 7 of their 183 stable charges (4%).", "notes": ["In our tests on a few gas molecules, the frozen core of this PAW file for Si made Si 2p shifts about 10% larger than all-electron ΔSCF's in PySCF with bonds to F or Cl, and about 20% with bonds to O."], "lines": [{"line": "F 1s", "atom": "F1", "which": "the defect's own F", "neighbours_in_r²SCAN": "1 C at 1.50 Å and 1 Si at 1.68 Å", "Bader_charge_in_r²SCAN_e": -0.8, "against": "the line of F_C(+1) in the same crystal", "shift_eV": {"r²SCAN": 0.46, "HSE06": 0.52, "PBEsol": 0.54}, "agreement_between_methods": "The three methods agree on the sign. They span 0.08 eV, or 16% of their mean size.", "parts_in_r²SCAN_eV": {"initial_state": 0.48, "screening": -0.02}, "alignment_and_images_included_in_r²SCAN_eV": 0.04, "reference_sites_in_r²SCAN": [{"neighbours": "2 Si at 1.79 to 1.80 Å", "Bader_charge_e": -0.99}]}, {"line": "Si 2p", "atom": "Si3", "which": "the Si whose bonds the defect changes most, or one of several such, which is on or near a site of its own, 1.7 Å from the nearest part of the defect", "neighbours_in_r²SCAN": "1 F at 1.68 Å and 3 C at 1.83 to 1.85 Å", "Bader_charge_in_r²SCAN_e": 2.83, "against": "the line of Si on the same kind of site in the perfect crystal", "shift_eV": {"r²SCAN": 1.46, "HSE06": 1.48, "PBEsol": 1.37}, "shift_from_the_mean_line_of_all_its_sites_eV": {"r²SCAN": 1.45, "HSE06": 1.46, "PBEsol": 1.35}, "agreement_between_methods": "The three methods agree on the sign. They span 0.11 eV, or 8% of their mean size.", "parts_in_r²SCAN_eV": {"initial_state": 1.35, "screening": 0.11}, "alignment_and_images_included_in_r²SCAN_eV": 0.37, "reference_sites_in_r²SCAN": [{"is_this_atom's": true, "share": 0.5, "neighbours": "4 C at 1.88 to 1.89 Å", "Bader_charge_e": 2.74, "shift_from_the_mean_eV": -0.02}, {"share": 0.5, "neighbours": "4 C at 1.89 to 1.90 Å", "Bader_charge_e": 2.73, "shift_from_the_mean_eV": 0.02}]}, {"line": "C 1s", "atom": "C2", "which": "the C whose bonds the defect changes most, or one of several such, which is on or near a site of its own, 1.5 Å from the nearest part of the defect", "neighbours_in_r²SCAN": "1 F at 1.50 Å and 3 Si at 1.86 to 1.88 Å", "Bader_charge_in_r²SCAN_e": -1.54, "against": "the line of C on the same kind of site in the perfect crystal", "shift_eV": {"r²SCAN": 2.55, "HSE06": 2.71, "PBEsol": 2.39}, "shift_from_the_mean_line_of_all_its_sites_eV": {"r²SCAN": 2.58, "HSE06": 2.73, "PBEsol": 2.42}, "agreement_between_methods": "The three methods agree on the sign. They span 0.32 eV, or 13% of their mean size.", "parts_in_r²SCAN_eV": {"initial_state": 2.3, "screening": 0.25}, "alignment_and_images_included_in_r²SCAN_eV": 0.37, "reference_sites_in_r²SCAN": [{"share": 0.5, "neighbours": "4 Si at 1.88 to 1.90 Å", "Bader_charge_e": -2.73, "shift_from_the_mean_eV": -0.03}, {"is_this_atom's": true, "share": 0.5, "neighbours": "4 Si at 1.89 Å", "Bader_charge_e": -2.73, "shift_from_the_mean_eV": 0.03}]}], "structure_in_r²SCAN": {"shape": "One F lies between the sites, with 1 C at 1.50 Å and 1 Si at 1.68 Å. Of the host's other atoms, these have drawn apart: C–Si from 1.89 to 3.09 Å.", "largest_force_eV_per_Å": 0.03, "triplet_above_the_closed_shell_at_this_structure_and_k_point_eV": 2.97, "nearest_and_most_shifted_atoms": {"columns": "atom, x, y and z (Å from the defect's middle), Bader charge (e), and initial-state shift (eV; C 1s, F 1s and Si 2p) from its own site in the perfect crystal, or for one of the defect's own atoms from its reference", "rows": ["F1 0.000 0.000 0.000 -0.80 +0.48", "C2 -0.046 0.374 1.449 -1.54 +2.30", "Si3 -0.045 0.345 -1.644 +2.83 +1.35", "C4 -0.047 -1.502 -1.762 -2.73 +0.20", "Si5 1.566 -0.560 1.734 +2.75 +0.40", "Si6 -1.657 -0.560 1.717 +2.75 +0.38", "C7 1.531 1.272 -1.686 -2.76 +0.39", "C8 -1.618 1.269 -1.679 -2.76 +0.44", "Si9 -0.046 2.222 1.653 +2.75 +0.36", "C10 1.477 -2.273 0.936 -2.70 +0.52", "Si11 1.488 -2.298 -0.979 +2.73 +0.43", "C12 -1.569 -2.272 0.929 -2.70 +0.52", "Si13 -1.582 -2.298 -0.986 +2.73 +0.43", "C14 3.007 0.361 0.945 -2.71 +0.51", "Si15 3.019 0.351 -0.960 +2.74 +0.45", "C16 -3.099 0.359 0.931 -2.72 +0.49", "C17 -1.580 3.018 0.927 -2.73 +0.47", "C18 -0.046 0.354 -4.087 -2.73 +0.81"]}, "references": {"F_C(+1)": "One F lies 0.86 Å from a 4-fold site of C, with 2 Si at 1.79 to 1.80 Å. The site of C that holds F is of kind 2 of 2, which has 4 Si at 1.89 Å in the perfect crystal."}, "primitive_cell_Å": ["3.0779 0.0000 0.0000", "-1.5390 2.6655 0.0000", "0.0000 0.0000 10.0772"], "supercell_matrix": [[0, 4, 0], [2, -1, -1], [-5, -2, 0]], "nearest_image_Å": 12.3}, "run_times": ["r²SCAN relaxation in VASP, with core levels and a triplet's single point, 2 runs (160 to 161 atoms): 634 to 748 s each on 16 vCPUs (AMD EPYC).", "r²SCAN relaxation of the perfect cell in VASP, with core levels and Bader charges (160 atoms): 369 s on 16 vCPUs (AMD EPYC).", "r²SCAN single point in VASP, and its Bader charges in critic2, 3 runs (160 to 161 atoms): 179 to 349 s each on 16 vCPUs (AMD EPYC).", "r²SCAN single points without a core hole and with each, in VASP, from a semilocal warm-up, 4 runs (160 to 161 atoms): 379 to 1,086 s each on 16 vCPUs (AMD EPYC, Intel Xeon).", "HSE06 single point without a core hole, in VASP, from a semilocal warm-up, 3 runs (160 to 161 atoms): 336 to 651 s each on 16 vCPUs (AMD EPYC, Intel Xeon).", "HSE06 single point with a core hole, in VASP, from a semilocal warm-up, 8 runs (160 to 161 atoms): 397 to 793 s each on 16 vCPUs (AMD EPYC).", "PBEsol single points without a core hole and with each, in VASP, from a semilocal warm-up, 4 runs (160 to 161 atoms): 191 to 339 s each on 16 vCPUs (AMD EPYC, Intel Xeon).", "PBEsol single point without a core hole, in VASP, from a semilocal warm-up (160 atoms): 72 s on 16 vCPUs (AMD EPYC)."]}